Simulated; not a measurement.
{"formula": "Rb2US4", "space_group": "I4/mmm", "property": "refractive index and optical absorption", "method": {"name": "r²SCAN with spin–orbit coupling, by independent particles, with the shift that would give HSE06's gap without the coupling, and without excitons, local fields or phonons", "program": "dft", "known_error": "In our tests it missed 15 measured gaps of compounds of Tl, Pb or Bi by 0.4 eV on average, mostly too low, and eight refractive indices were 4% too high."}, "notes": ["Each transition is smeared by 0.1 eV, which limits how well an onset is placed.", "The remaining notes are on the crystal's structure and ground state.", "The ground state's two gaps alone don't show whether spin–orbit coupling has inverted the bands.", "With spin–orbit coupling a gap in r²SCAN+rVV10 is usually too narrow, unless the bands are inverted, so it needn't be nearer the real one than the gap without."], "caution": "Some of these results are doubtful; see the notes after them.", "values": {"refractive_index_at_long_wavelengths": 2.61, "electronic_permittivity": 6.82, "refractive_index_at_589_nm": 2.62, "refractive_index_at_589_nm_by_polarisation": {"across c": 2.55, "along c": 2.81}, "birefringence_at_long_wavelengths": 0.314, "birefringence_at_589_nm": 0.267, "abbe_number": null, "onset_of_direct_absorption_at_1_per_μm_eV": 1.16, "onset_above_band_gap_eV": 0.14, "onset_of_direct_absorption_at_10_per_μm_eV": 1.4, "direct_absorption_at_589_nm_per_μm": 12, "efficiency_of_an_ideal_solar_cell_0.5_μm_thick_by_direct_absorption_percent": 28.8}, "structure": {"cell": {"a": 5.155, "c": 16.341}, "sites": [["Rb", "4e", 0, 0, 0.3542], ["U", "2a", 0, 0, 0], ["S", "4c", 0, 0.5, 0], ["S", "4e", 0, 0, 0.1498]], "relaxed_in": "r²SCAN+rVV10", "starting_structure": "a calculated one, made by putting other elements into a structure from the Materials Project or the Crystallography Open Database and relaxing it with the learned potential PET-OMat"}, "ground_state": {"method": "r²SCAN+rVV10", "program": "dft", "energy_above_hull_meV_per_atom": 25, "magnetic_order": "none"}, "notes_on_the_results": {"notes": ["Every transition is moved up by 0.70 eV, which without the coupling would make the least direct gap 1.38 eV, as in HSE06. The coupling narrows r²SCAN's least direct gap by 0.35 eV, to 0.32 eV, which the shift makes 1.02 eV. It narrows r²SCAN's band gap by 0.35 eV, and the same change turns the 1.38 eV in HSE06 into 1.02 eV.", "The absorption at 589 nm is rough: near that height above the edge, a sum on this k-mesh without the coupling is up to 20% off the converged absorption. The absorption that is given below without the coupling is the converged one.", "Some polarisation reaches 1 per μm at 1.14 eV, and at 1.38 eV all of them do, a spread of 0.24 eV. By axis, it is first reached at 1.14 eV across c and 1.38 eV along c.", "Up to 8 eV, the mean ε₂, smoothed by 0.1 eV, has peaks of 6.9 at 1.6 eV, 4.2 at 2.3 eV and 6.7 at 5.7 eV.", "Light of 589 nm lies above the direct gap, so the index there is the real part of a complex one, which we haven't tested and which can change fast with the wavelength. The mean index rises by 0.0981 from 656 to 486 nm, for an Abbe number of 16.6, which doesn't count, since the crystal absorbs at or near those wavelengths.", "Sunlight (AM1.5G) offers 47.0 mA/cm² above the band gap of 1.02 eV, of which a film 500 nm thick on a mirror, with no reflection at its front, absorbs 42.8. With only the radiative loss of a perfect absorber with that gap, a film's efficiency would be 28.8%. That is as uncertain as the absorption near the edge.", "Without the coupling, by the same functional and shift, absorption would reach 1 per μm at 1.45 eV, which is 0.07 eV above its band gap of 1.38 eV; the spread between polarisations would be 0.36 eV; at 589 nm the absorption would be 19 per μm and the index 1.97; a film's efficiency would be 31.2%.", "With an empty 5f shell, the real absorption can begin far under HSE06's gap. UO₃'s begins about 1 eV under it (Wei et al., Chem. Sci. 16, 6744, 2025), and uranyl salts absorb from 2.5 eV (Skrodzki et al., Sci. Rep. 8, 11629, 2018), though our HSE06 gives UO₂F₂ a gap of 5.0 eV. The shift exceeds the unshifted direct gap with the coupling, so the strength of the absorption near the edge is uncertain. r²SCAN misplaces the f levels of uranium, so the transitions from or to them are unreliable.", "The remaining notes are on the crystal's structure and ground state.", "At its size, the gap in r²SCAN+rVV10 is typically 20 to 40% too narrow, by our tests, and can be under half the real one."]}, "run_times": {"this_property": ["r²SCAN single point, 2 runs (7 atoms): 7 s (75 k-points) and 7 s (200 k-points) on 4 vCPUs (Intel Xeon).", "r²SCAN single point with band energies, 2 runs (7 atoms, 100 k-points): 17 s (bands at 4 k-points) and 22 s (bands at 61 k-points) on 4 vCPUs (Intel Xeon).", "HSE06 single point with band energies (7 atoms, 64 k-points, bands at 2 k-points): 25 s on 16 vCPUs (AMD EPYC).", "r²SCAN+SOC single point with band energies (7 atoms, 64 k-points, with a search for the band edges over many further k-points): 12 s on 16 vCPUs (Intel Xeon).", "r²SCAN+SOC ground state and band symmetries (7 atoms, 6×6×6 k-mesh): 42 s on 16 vCPUs (Intel Xeon).", "r²SCAN+SOC single point with independent-particle optics (7 atoms, 147 k-points, 9,408-point k-mesh for the optics, 102 empty bands): 18 min on 32 vCPUs (Intel Xeon).", "r²SCAN single point with independent-particle optics (7 atoms, 147 k-points, 9,408-point k-mesh for the optics, 79 bands): 47 s on 16 vCPUs (Intel Xeon).", "r²SCAN single point with independent-particle optics (7 atoms, 147 k-points, 79 bands, k·p interpolation between the k-points): 43 s on 4 vCPUs (Intel Xeon).", "Together these used 10 vCPU-hours."]}}